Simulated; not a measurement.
{"formula": "InTaO4", "space_group": "P2/c", "property": "relaxed structure and ground state", "method": {"name": "PBEsol", "program": "dft", "in_general": "The crystal is relaxed with density functional theory in a plane-wave PAW code, using PBEsol, a GGA functional, with spin. DFT starts from a learned potential's guess (PET-MAD or PET-OMat) where that lies near the starting structure, and from the starting structure too where the guess goes far. A few collinear magnetic orders are tried wherever a moment survives, and the relaxation keeps the starting symmetry unless such an order lowers it. All this is at 0 K, for perfectly ordered crystals, without zero-point energy, spin–orbit coupling, a Hubbard U or long-range dispersion forces."}, "values": {"volume_Å3_per_atom": 12.07, "density_g_per_cm3": 8.25, "formation_energy_eV_per_atom": -2.414, "band_gap_eV": 3.64, "least_direct_gap_eV": 3.84, "magnetic_order": "none"}, "structure": {"cell": {"a": 4.837, "b": 5.802, "c": 5.161, "beta": 91.27}, "sites": [["In", "2e", 0, 0.1768, 0.25], ["Ta", "2f", 0.5, 0.6723, 0.25], ["O", "4g", 0.2403, 0.1202, 0.5995], ["O", "4g", 0.2857, 0.3976, 0.0639]], "relaxed_in": "PBEsol", "starting_structure": "a measured one from the Crystallography Open Database", "before_relaxation": {"space_group": "P2/c", "cell": {"a": 4.83, "b": 5.775, "c": 5.157, "beta": 91.43}, "sites": [["In", "2e", 0, 0.1784, 0.25], ["Ta", "2f", 0.5, 0.674, 0.25], ["O", "4g", 0.2398, 0.1191, 0.5986], ["O", "4g", 0.2848, 0.397, 0.0632]]}}, "measured": ["Measured at an unlisted temperature: a = 4.830 Å, b = 5.775 Å, c = 5.157 Å and β = 91.43° (Malingowski et al., Inorganic Chemistry, 2012; COD 4329321). The relaxed volume is 0.7% larger. In the measured cell, the relaxed fractional coordinates put every atom within 0.01 Å of its measured place."], "notes_on_the_results": {"notes": ["Relaxed InTaO₄: space group P2/c, 12 atoms in the primitive cell, 12.07 Å³ per atom, 8.25 g/cm³", "Neighbours: In has 6 O (2 at 2.13, 2 at 2.15 and 2 at 2.23 Å) [InO₆ octahedron, angles 79 to 106°]. Ta has 6 O (2 at 1.89, 2 at 1.98 and 2 at 2.12 Å) [TaO₆ octahedron, uneven bonds, angles 75 to 101°]. O1 has 1 Ta at 1.89 Å and 2 In at 2.15 and 2.23 Å. O2 has 2 Ta at 1.98 and 2.12 Å and 1 In at 2.13 Å. The shortest Ta–Ta distance is 3.26 Å, In–In 3.30 Å and In–Ta 3.61 Å.", "Formation energy: −2.414 eV per atom, from tetragonal In (space group I4/mmm), bcc Ta (space group Im-3m) and O₂ molecules.", "Magnetism: no moments survive from a start with parallel spins.", "Band gap (PBEsol): 3.64 eV, indirect, from a point near k = (0.33, 0, −0.26) to a point near k = (0.14, 0, 0.45). The least direct gap is 3.84 eV, at a point near k = (0.09, 0, 0.4). Here k is in the reciprocal axes of the conventional cell."]}, "run_times": {"this_calculation": ["PBEsol single point, 2 runs (12 atoms): 5 s (72 k-points, spin-polarised) and 6 s (256 k-points) on 4 vCPUs (AMD EPYC).", "PBEsol relaxation (12 atoms, 72 k-points, 6 steps): 56 s on 4 vCPUs (Intel Xeon).", "PBEsol single point with band energies, 3 runs (12 atoms, 72 k-points): from 3 s (bands at 21 k-points) to 23 s (bands at 149 k-points) on 4 vCPUs, summing to 29 s.", "Together these used 6.4 vCPU-minutes."]}}